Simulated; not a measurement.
{"formula": "C17H18O2", "space_group": "P2_1", "property": "refractive index and optical absorption", "method": {"name": "r²SCAN+rVV10 by independent particles, moved to HSE06's gap, without excitons, local fields, phonons or spin–orbit coupling", "program": "dft", "known_error": "In our tests on three crystals of molecules or rare-gas atoms the refractive index was 6 to 9% too high, partly because their relaxed cells are denser than the measured ones."}, "notes": ["Local fields, which are strong in a molecule or a molecular ion, would lower the index most along its bonds, and can halve the birefringence, though they hardly changed a carbonate's.", "The onsets rest on HSE06's gap, which is too narrow in such crystals, and leave out excitons, which lower a real edge and so take back much of that error, or reverse it. In our two tests, that gap lay 0.3 and 0.4 eV above the measured edge of absorption.", "Coordinates of k are in the reciprocal axes of the conventional cell.", "The remaining notes are on the crystal's structure and ground state.", "In a crystal of molecules, the gap in r²SCAN+rVV10 was typically 35 to 45% narrower than by G₀W₀ in our tests."], "structure": {"cell": {"a": 6.34, "b": 10.14, "c": 10.609, "beta": 103.83}, "sites": [["C", "2a", -0.0049, 0, 0.1301], ["C", "2a", 0.0034, 0.0309, 0.2657], ["C", "2a", 0.1656, 0.1018, 0.3392], ["C", "2a", 0.1775, 0.0531, 0.0758], ["C", "2a", 0.2274, 0.671, 0.3012], ["C", "2a", 0.2589, 0.9475, 0.6281], ["C", "2a", 0.2897, 0.6897, 0.4348], ["C", "2a", 0.281, 0.178, 0.1436], ["C", "2a", 0.3544, 0.7205, 0.2219], ["C", "2a", 0.3559, 0.8235, 0.6925], ["C", "2a", 0.3505, 0.1547, 0.2904], ["C", "2a", 0.3946, 0.3085, 0.5893], ["C", "2a", 0.4248, 0.8474, 0.8398], ["C", "2a", 0.4521, 0.2798, 0.3631], ["C", "2a", 0.4552, 0.2886, 0.723], ["C", "2a", 0.4786, 0.7596, 0.4914], ["C", "2a", 0.4711, 0.2238, 0.0905], ["H", "2a", 0.127, 0.4928, 0.6946], ["H", "2a", 0.0797, 0.6167, 0.2603], ["H", "2a", 0.1163, 0.0681, 0.9714], ["H", "2a", 0.1585, 0.2569, 0.1266], ["H", "2a", 0.1639, 0.1209, 0.4396], ["H", "2a", 0.188, 0.6485, 0.4937], ["H", "2a", 0.2293, 0.7478, 0.6744], ["H", "2a", 0.2462, 0.3617, 0.5456], ["H", "2a", 0.2811, 0.8753, 0.8738], ["H", "2a", 0.3057, 0.7051, 0.1177], ["H", "2a", 0.3015, 0.9752, 0.0883], ["H", "2a", 0.3282, 0.3578, 0.3437], ["H", "2a", 0.378, 1.0235, 0.6145], ["H", "2a", 0.3542, 0.3267, 0.7843], ["H", "2a", 0.4088, 0.6441, 0.8983], ["H", "2a", 0.4133, 0.2441, -0.0131], ["H", "2a", 0.4597, 0.4294, 0.1385], ["H", "2a", 0.478, 0.078, 0.3089], ["O", "2a", 0.0654, 0.969, 0.5946], ["O", "2a", 0.152, 0.4334, 0.936]], "relaxed_in": "r²SCAN+rVV10", "starting_structure": "a measured one from the Crystallography Open Database"}, "values": {"refractive_index_at_long_wavelengths": 1.68, "electronic_permittivity": 2.83, "refractive_index_at_589_nm": 1.71, "refractive_index_at_589_nm_by_polarisation": {"along b": 1.63, "at 29° from a": 1.7, "at 43° from c": 1.8}, "birefringence_at_long_wavelengths": 0.151, "birefringence_at_589_nm": 0.169, "abbe_number": 33, "onset_of_direct_absorption_at_1_per_μm_eV": 4.46, "onset_above_band_gap_eV": 0.04, "onset_of_direct_absorption_at_10_per_μm_eV": 5.08, "direct_absorption_at_589_nm_per_μm": 0, "efficiency_of_an_ideal_solar_cell_0.5_μm_thick_by_direct_absorption_percent": 0.0}, "ground_state": {"method": "r²SCAN+rVV10", "program": "dft", "energy_above_hull_meV_per_atom": 165, "magnetic_order": "none"}, "notes_on_the_results": {"notes": ["Every transition is moved up by 1.18 eV, which makes the least direct gap 4.45 eV, as in HSE06. The band gap in HSE06 is 4.42 eV, and without phonons nothing is absorbed between the two.", "The transition across r²SCAN+rVV10's least direct gap, at the zone-boundary point k = (0.5, 0, −0.5), is weak: its Kane energy 2|p|²/m is 0.04 eV, as a mean over polarisations. That is summed over the 2 transitions within about 0.03 eV of the lowest. The first transition at that point whose mean Kane energy is 1 eV or more lies 1.05 eV higher.", "Some polarisation reaches 1 per μm at 4.45 eV, and at 5.02 eV all of them do, a spread of 0.57 eV. The first polarisation lies at 42° from c and the last at 26° from a, 88° apart. In between, the strongest absorption falls back to 0.02 per μm, at 4.90 eV.", "Up to 11 eV, the mean ε₂, smoothed by 0.1 eV, has 6 peaks, of which the lowest in energy and the most prominent are 0.43 at 5.1 eV, 3.3 at 5.6 eV, 5.0 at 6.5 eV and 1.4 at 8.3 eV.", "The remaining notes are on the crystal's structure and ground state.", "Its volume ends 6% smaller and its cell's b ends 8% shorter than in the measured structure from which it began. The calculation leaves out thermal and zero-point expansion."]}, "run_times": {"this_property": ["HSE06 single point with band energies (74 atoms, 12 k-points, bands at 7 k-points): 27 s on 32 vCPUs (AMD EPYC).", "r²SCAN+rVV10 single point with independent-particle optics (74 atoms, 24 k-points, 12-point k-mesh for the optics, 266 bands, k·p interpolation between the k-points): 36 s on 16 vCPUs (AMD EPYC).", "r²SCAN+rVV10 single point with independent-particle optics (74 atoms, 24 k-points, 1 k-point for the optics, 101 empty bands): 61 s on 16 vCPUs (Intel Xeon).", "Together these used 40 vCPU-minutes."]}}